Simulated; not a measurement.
{"formula": "YSiO2N", "space_group": "Cmcm", "property": "spin–orbit splittings at the band edges", "method": {"name": "r²SCAN with spin–orbit coupling", "program": "dft", "known_error": "In our tests on 11 semiconductors with no atom heavier than tellurium, r²SCAN's split-off energies were typically 5% under the measured ones (in Carrier and Wei, arXiv:cond-mat/0403409), while its gaps are usually too narrow, and its spin splittings have had only one test against measurement (Sakano et al., arXiv:1205.3005)."}, "notes": ["The bands, and so the gap, were made self-consistent with spin–orbit coupling, with no atom moved.", "The crystal has an inversion, which with time reversal keeps every level twofold, so no band's spins are split.", "The remaining notes are on the crystal's structure and ground state.", "The gap in r²SCAN is typically 20 to 30% too narrow, by our tests."], "values": {"r²SCAN_gap_without_the_coupling_eV": 4.6, "r²SCAN_gap_with_the_coupling_eV": 4.6, "valence_top_at": "Γ", "conduction_bottom_at": "Γ", "valence_spin_splitting_meV": 0, "valence_spin_splitting_coefficient_α_eV_Å": 0, "conduction_spin_splitting_meV": 0, "conduction_spin_splitting_coefficient_α_eV_Å": 0}, "structure": {"cell": {"a": 12.176, "b": 6.983, "c": 9.139}, "sites": [["Y", "4a", 0, 0, 0], ["Y", "8e", 0.3253, 0, 0], ["Si", "4c", 0, 0.4146, 0.25], ["Si", "8g", 0.1228, 0.7866, 0.25], ["O", "8f", 0, 0.3027, 0.0913], ["O", "16h", 0.1801, 0.155, 0.5945], ["N", "4c", 0, 0.9009, 0.25], ["N", "8g", 0.1186, 0.5437, 0.25]], "relaxed_in": "r²SCAN", "starting_structure": "a calculated one from the Open Quantum Materials Database"}, "ground_state": {"method": "r²SCAN", "program": "dft", "energy_above_hull_meV_per_atom": 3, "magnetic_order": "none"}, "notes_on_the_results": {"notes": ["Without the coupling, neither edge is a threefold level that lies clear of the other bands, so no split-off energy is given."]}, "run_times": {"this_property": ["r²SCAN+SOC single point with band energies (30 atoms, 32 k-points, with a search for the band edges over many further k-points): 21 s on 16 vCPUs (AMD EPYC)."]}}